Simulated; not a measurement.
{"series": "on bare Rh(111): MMe₃ dissociates at its bond to Me", "what_changes": "the central atom M", "about": "These values are gathered from the members' own records, and the series may have further members that aren't given here. A pair of members is compared in the methods that have both. The methods disagree on it if two put it in opposite orders, each by more than any stated margin, and it's otherwise too close to tell if one is within that margin. Signs are counted likewise. A percentage is null where the mean size is within the margin. Agreement between methods doesn't show that they're right.", "quantities": [{"quantity": "the largest rise on the whole way from the reactants to the products, any desorption included, in eV", "methods_and_checks": ["Plane-wave PAW DFT on slabs in the DFT code, with no zero-point terms. A learned potential proposed the structures, r²SCAN+rVV10 converged them, and any other method is a single point on those. This sort of step missed our check against measurements. Against 10 barriers from the gas to the dissociation of H₂, CH₄ and NH₃ on elemental metals, derived from experiments, r²SCAN+rVV10 was off by 0.34 eV on average (55% of their mean size), and too low in 9. Of 24 differences over 0.3 eV between those cases, r²SCAN+rVV10 had the right sign in 24, and was off by 0.26 eV (35%) on average. Most of the references are for a rigid face, where ours relaxes. That of H₂ on Ru is on the way in from the gas, where ours is a later saddle. No precursor was checked. RPBE has no dispersion term, so can put a state that dispersion binds, as it does a large adsorbed molecule, far too high. The methods' agreement is therefore also counted without it."], "members": [{"member": "Al (monomer)", "note": "Its own record lists a doubt.", "r²SCAN+rVV10": 0.01, "rev-vdW-DF2": 0.0, "RPBE": 0.03}, {"member": "Ga", "note": "No saddle was found. Its own record lists a doubt.", "r²SCAN+rVV10": 0.0}, {"member": "In", "note": "No saddle was found. Its own record lists a doubt.", "r²SCAN+rVV10": 0.0}]}, {"quantity": "the reaction energy, in eV", "methods_and_checks": ["Plane-wave PAW DFT on slabs in the DFT code, with no zero-point terms. A learned potential proposed the structures, r²SCAN+rVV10 converged them, and any other method is a single point on those. This sort of step missed our check against measurements. Against 10 barriers from the gas to the dissociation of H₂, CH₄ and NH₃ on elemental metals, derived from experiments, r²SCAN+rVV10 was off by 0.34 eV on average (55% of their mean size), and too low in 9. Of 24 differences over 0.3 eV between those cases, r²SCAN+rVV10 had the right sign in 24, and was off by 0.26 eV (35%) on average. Most of the references are for a rigid face, where ours relaxes. That of H₂ on Ru is on the way in from the gas, where ours is a later saddle. No precursor was checked. RPBE has no dispersion term, so can put a state that dispersion binds, as it does a large adsorbed molecule, far too high. The methods' agreement is therefore also counted without it."], "members": [{"member": "Al (monomer)", "note": "Its own record lists a doubt.", "r²SCAN+rVV10": -2.62, "rev-vdW-DF2": -2.23, "RPBE": -0.77}, {"member": "Ga", "note": "Other bonds changed too, so its value isn't this step's."}, {"member": "In", "note": "Its own record lists a doubt.", "r²SCAN+rVV10": -2.72, "rev-vdW-DF2": -2.35, "RPBE": -0.85}], "agreement": {"margin": 0.03, "all methods but RPBE": {"on_each_member's_sign": {"agree": 2, "disagree": 0}, "on_each_pair's_order": {"agree": 1, "disagree": 0}}, "all methods": {"on_each_member's_sign": {"agree": 2, "disagree": 0}, "on_each_pair's_order": {"agree": 1, "disagree": 0}}, "rev-vdW-DF2 against r²SCAN+rVV10": {"on_each_member's_sign": {"agree": 2, "disagree": 0}, "on_each_pair's_order": {"agree": 1, "disagree": 0}, "mean_difference": 0.38, "mean_absolute_difference_as_percent_of_the_mean_size": 14.2, "mean_absolute_difference_in_changes_between_members_as_percent_of_their_mean_size": 20.0}, "RPBE against r²SCAN+rVV10": {"on_each_member's_sign": {"agree": 2, "disagree": 0}, "on_each_pair's_order": {"agree": 1, "disagree": 0}, "mean_difference": 1.86, "mean_absolute_difference_as_percent_of_the_mean_size": 69.7, "mean_absolute_difference_in_changes_between_members_as_percent_of_their_mean_size": 20.0}}}]}